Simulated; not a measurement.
{"formula": "AgBiP2Se6", "space_group": "R-3", "property": "large polarons", "method": {"name": "r²SCAN+rVV10, by Fröhlich's model and Feynman's solution of it, from the band masses, the Born charges and the vibrations at Γ, with the response to a field in r²SCAN", "program": "dft", "known_error": "In our tests on six simple semiconductors and halides, the electrons' coupling lay within 20% of the value that follows from measurements in five (listed by Devreese, arXiv:cond-mat/0004497) and was half of it in CuCl (whose measured phonon we took from memory), and holes, edges of d or f bands and compounds of Pb, Bi or Po weren't tested."}, "notes": ["Spin–orbit coupling is left out. Where an edge is made of the levels of Bi or Se, other than s levels, it can change that carrier's mass severalfold, and the other values change with the mass.", "Masses are in electron masses, at the polar phonons' energy from each band edge, and α is the Fröhlich coupling. The model leaves out short-range forces, which can trap a carrier whatever its α.", "Here k is in the reciprocal vectors of the cell that is given.", "The remaining notes are on the crystal's structure and ground state.", "r²SCAN+rVV10 puts Cu's and Ag's filled d levels too high, so such a compound's gap is typically 0.6 to 1.1 eV too narrow, and can close.", "With spin–orbit coupling a gap in r²SCAN+rVV10 is usually too narrow, so it needn't be nearer the real one than the gap without."], "caution": "Some of these results are doubtful; see the notes after them.", "structure": {"cell": {"a": 6.665, "c": 40.044}, "sites": [["Ag", "6c", 0, 0, 0.0932], ["Bi", "6c", 0, 0, 0.4125], ["P", "6c", 0, 0, 0.2223], ["P", "6c", 0, 0, 0.2789], ["Se", "18f", 0.0009, 0.3746, 0.6274], ["Se", "18f", 0.0113, 0.6475, 0.8716]], "relaxed_in": "r²SCAN+rVV10", "starting_structure": "a measured one from the Crystallography Open Database"}, "values": {"electron_frohlich_coupling": null, "electron_polaron_binding_meV": null, "electron_polaron_mass_m_e": null, "hole_frohlich_coupling": null, "hole_polaron_binding_meV": null, "hole_polaron_mass_m_e": null, "mean_longitudinal_polar_phonon_meV": null}, "ground_state": {"method": "r²SCAN+rVV10", "program": "dft", "energy_above_hull_meV_per_atom": 0, "magnetic_order": "none"}, "notes_on_the_results": {"notes": ["A polar vibration is so soft that the coupling depends on small errors in the forces. The lowest polar one lies at 19 cm⁻¹, and its kinetic energy is 48% Ag, 32% Se and 19% Bi. Adding (2.5 meV)² to the square of each vibration's energy changes the coupling by more than our limit of 8%.", "ε∞ is 9.01 and ε₀ is 19.1, and 1/ε∞ − 1/ε₀, as a mean over directions, is 0.0555. The longitudinal polar modes that screen most lie between 5 and 54 meV. One mean stands for them only roughly. Of all this, only ε∞ counts as a value.", "Electrons, at Γ: the conductivity mass is 0.25, and α uses ⟨√m⟩² = 0.28. Summed over the polar modes, α is 0.91, and with a mean phonon of 15 meV the length √(ħ/2mω) is 30.4 Å. The polaron is bound by 13.7 meV, and its mass is 0.30. With the band's anisotropy, the coupling is taken to add to the polaron's mass as α = 1.03 would in a round band. By direction and band, the masses run from about 0.19 to 0.76 or more, so one mass stands for them only roughly. Another valley at a point near k = (0.33, 0.32, 0.87), 0.11 eV further from the gap, is left out. None of these numbers for the electrons counts as a value, since they rest on that soft vibration.", "Holes, at a point near k = (0.03, 0.13, 0): the conductivity mass is 1.2, and α uses ⟨√m⟩² = 2.1. Summed over the polar modes, α is 2.51, and with a mean phonon of 16 meV the length √(ħ/2mω) is 10.9 Å. The polaron is bound by 40.3 meV, and its mass is 2.3. With the band's anisotropy, the coupling is taken to add to the polaron's mass as α = 3.02 would in a round band. By direction and band, the masses run from about 0.72 to 11 or more, so one mass stands for them only roughly. None of these numbers for the holes counts as a value, since they rest on that soft vibration.", "The lowest vibration at Γ, at 19 cm⁻¹, is too near zero to tell whether the crystal would distort.", "The remaining notes are on the crystal's structure and ground state.", "The ground state's band edges weren't searched for again with spin–orbit coupling, so its gap with that may be too wide."]}, "run_times": {"this_property": ["r²SCAN+rVV10 finite-difference Γ-point phonons with their ground state (20 atoms, 32 k-points): 3.7 min on 16 vCPUs (AMD EPYC).", "r²SCAN DFPT permittivity and Born charges with their ground state (20 atoms, 32 k-points, further k-points of its own for the field's response): 3.0 min on 16 vCPUs (AMD EPYC).", "r²SCAN+rVV10 single point with band energies, 4 runs (20 atoms, 25 k-points): from 7 s (bands at 19 k-points) to 71 s (bands at 393 k-points) on 16 vCPUs, summing to 1.9 min.", "r²SCAN+rVV10 single point with band energies (20 atoms, 25 k-points, bands at 1 k-point): 8 s on 4 vCPUs (AMD EPYC).", "Together these used 2.3 vCPU-hours."]}}